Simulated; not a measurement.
{"formula": "Tl2SiSeS2", "space_group": "P-1", "property": "orbital make-up of the electronic states", "method": {"name": "r²SCAN+rVV10, with Löwdin's projections of the states", "program": "our DFT code", "known_error": "In our tests on 61 crystals, our DFT code and VASP agreed within 0.05 eV on a centre and 1 point on a share nine times in ten, but another choice of orbitals often changes a share by 10 to 60% of itself, and typically moves a centre by 0.1 eV, or by 0.3 for an early metal's d and 0.7 for a metal's p."}, "notes": ["Our DFT code projects the states on free atoms' orbitals, made orthogonal by Löwdin's method, and our own script averages over energy, so counts and shares are approximate.", "A shell's centre is the mean energy of the middle 80% of its filled states, over all its element's atoms, and its marks are the means around their 10% and 90% points. Its count includes its share of the bonds, so a formally empty shell has one too.", "Energies are from the valence-band top, and states are counted down to −17 eV. A shell may have gaps between its marks, so its centre is a mean and needn't be a level. Weight in a distant band can pull a mark far out, and the centre too.", "The shares of the highest filled and the lowest empty state are means over any states that are degenerate with them. Those within 0.3 eV can differ, since a flatter band nearby can outweigh that state.", "The rest of the states lies in shells that aren't named, such as most elements' outer s, or in no orbital, as between the atoms.", "These states are calculated without spin–orbit coupling, which would split Se 4p and Tl 6p.", "The remaining notes are on the crystal's structure and ground state.", "The gap in r²SCAN+rVV10 is typically 20 to 30% too narrow, by our tests.", "With spin–orbit coupling a gap in r²SCAN+rVV10 is usually too narrow, so it needn't be nearer the real one than the gap without."], "values": {"filled_shells": {"Tl 6s": {"electrons_per_atom": 1.9, "centre_eV": -4.2, "lower_mark_eV": -5.9, "upper_mark_eV": -0.9}, "Tl 6p": {"electrons_per_atom": 0.9, "centre_eV": null, "lower_mark_eV": null, "upper_mark_eV": -0.8}, "Si 3p": {"electrons_per_atom": 2.2, "centre_eV": null, "lower_mark_eV": null, "upper_mark_eV": -2.7}, "Se 4p": {"electrons_per_atom": 4.5, "centre_eV": -1.92, "lower_mark_eV": -5.2, "upper_mark_eV": -0.5}, "S 3p": {"electrons_per_atom": 4.6, "centre_eV": -2.83, "lower_mark_eV": -6.2, "upper_mark_eV": -0.9}}, "shares_within_0.3_eV_of_the_valence_band_top_percent": {"Se 4p": 51, "Tl 6s": 21, "S 3p": 19, "Tl 6p": 5, "Si 3p": 1, "the rest": 2}, "shares_within_0.3_eV_of_the_conduction_band_bottom_percent": {"Tl 6p": 55, "S 3p": 11, "Si 3p": 7, "Se 4p": 4, "Tl 6s": 2, "the rest": 22}, "shares_of_the_highest_filled_state_percent": {"Se 4p": 60, "Tl 6s": 23, "S 3p": 13, "Tl 6p": 2, "the rest": 2}, "shares_of_the_lowest_empty_state_percent": {"Tl 6p": 58, "S 3p": 11, "Si 3p": 4, "Se 4p": 3, "Tl 6s": 1, "the rest": 23}}, "structure": {"cell": {"a": 6.752, "b": 6.597, "c": 8.323, "alpha": 90.84, "beta": 68.14, "gamma": 70.5}, "sites": [["Tl", "2i", 0.1197, 0.0547, 0.1588], ["Tl", "2i", 0.2509, 0.2958, 0.6129], ["Si", "2i", 0.4307, 0.4511, 0.178], ["Se", "2i", 0.2445, 0.7075, 0.4157], ["S", "2i", 0.2543, 0.5153, 0.0004], ["S", "2i", 0.5039, 0.8682, 0.7722]], "relaxed_in": "r²SCAN+rVV10", "starting_structure": "a calculated one from the Open Quantum Materials Database"}, "ground_state": {"method": "r²SCAN+rVV10", "program": "our DFT code", "energy_above_hull_meV_per_atom": 0, "magnetic_order": "none"}, "notes_on_the_results": {"notes": ["Part of Tl 6p lies far down, among the s bands, which pull its lower mark down to −13.0 eV, and can pull its centre too, which comes out at −3.87 eV, so neither is given as a value.", "Part of Si 3p lies far down, among the s bands, which pull its lower mark down to −13.2 eV, and can pull its centre too, which comes out at −6.80 eV, so neither is given as a value."]}, "run_times": {"this_property": ["Our DFT code, r²SCAN+rVV10 single point with density of states (12 atoms, 80 k-points, 720-point k-mesh for the density of states): 79 s on 16 vCPUs (Intel Xeon)."]}}